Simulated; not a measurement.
{"formula": "NaCo2F6", "space_group": "C2/m", "property": "orbital make-up of the electronic states", "method": {"name": "r²SCAN+U (U = 2.3 eV on Co), with Löwdin's projections of the states", "program": "our DFT code", "known_error": "In our tests on eleven compounds of Cr to Ni, VASP's U, which acts on other orbitals than our DFT code's, gave the d states 1 to 9 points more of the valence edge, in one made the lowest empty state another band's, and moved the d states' centre up by up to 0.4 eV and the anion's p down by up to 0.6 in the five where those were compared, while another choice of orbitals often changes a share by 10 to 60% of itself."}, "notes": ["Our DFT code projects the states on free atoms' orbitals, made orthogonal by Löwdin's method, and our own script averages over energy, so counts and shares are approximate.", "A shell's centre is the mean energy of the middle 80% of its filled states, over all its element's atoms, and its marks are the means around their 10% and 90% points. Its count includes its share of the bonds, so a formally empty shell has one too.", "What a shell has below the lowest energy that is counted, as in the 2s bands of N, O and F, is left out, so its count can be short.", "Energies are from the valence-band top, and states are counted down to −12 eV. A shell may have gaps between its marks, so its centre is a mean and needn't be a level. Weight in a distant band can pull a mark far out, and the centre too.", "The U lowers the filled states of the shell that it acts on and raises the empty ones, so these figures depend on its size.", "The shares of the highest filled and the lowest empty state are means over any states that are degenerate with them. Those within 0.3 eV can differ, since a flatter band nearby can outweigh that state.", "The rest of the states lies in shells that aren't named, such as most elements' outer s, or in no orbital, as between the atoms. Most metals' empty p shells aren't projected on, so their neighbours' counts and shares take in part of that weight.", "The remaining notes are on the crystal's structure and ground state.", "In our tests on five chlorides and bromides, the gap in r²SCAN with a U was up to 1.5 eV too narrow. We have tested no fluoride, whose gap may be several eV too narrow.", "r²SCAN+U can choose the wrong magnetic order, or give one to a crystal that really has none.", "With a U, an order of the d orbitals can distort a crystal far more than it really does."], "caution": "The crystal's structure or ground state is in some doubt; see the notes after the results.", "structure": {"cell": {"a": 5.238, "b": 9.087, "c": 4.782, "beta": 90.18}, "sites": [["Na", "2a", 0, 0, 0], ["Co", "4h", 0, 0.3314, 0.5], ["F", "4i", 0.3651, 0, 0.2879], ["F", "8j", 0.1794, 0.1823, 0.723]], "relaxed_in": "r²SCAN+U (U = 2.3 eV on Co)", "starting_structure": "a calculated one from the Alexandria database"}, "values": {"filled_shells": {"Co 3d": {"electrons_per_atom": 6.9, "centre_eV": -4.18, "lower_mark_eV": -6.8, "upper_mark_eV": -1.0}, "F 2p": {"electrons_per_atom": 5.7, "centre_eV": -3.96, "lower_mark_eV": -6.0, "upper_mark_eV": -2.3}}, "shares_within_0.3_eV_of_the_valence_band_top_percent": {"Co 3d": 87, "F 2p": 13}, "shares_within_0.3_eV_of_the_conduction_band_bottom_percent": {"Co 3d": 80, "F 2p": 19, "the rest": 1}, "shares_of_the_highest_filled_state_percent": {"Co 3d": 88, "F 2p": 12}, "shares_of_the_lowest_empty_state_percent": {"Co 3d": 82, "F 2p": 16, "the rest": 1}, "other_spins_edge_below_the_valence_band_top_eV": 1.3, "other_spins_edge_above_the_conduction_band_bottom_eV": 4.74, "top_and_bottom_have_opposite_spins": false}, "ground_state": {"method": "r²SCAN+U", "program": "our DFT code", "energy_above_hull_meV_per_atom": 45, "magnetic_order": "ferromagnetic", "kind_of_order_is_decided_in_this_method": false}, "notes_on_the_results": {"notes": ["The remaining notes are on the crystal's structure and ground state.", "The crystal's structure is within 0.1 Å of space group P-31m.", "The crystal's relaxation began in space group P-31m with 9 atoms in the primitive cell, and didn't keep that symmetry.", "Another structure of this formula, one built by analogy with a form of CaCo₂F₆, in space group P312, lies 16 meV per atom below the crystal.", "The magnetic order is undecided, since the lowest states are too close to rank with confidence.", "The electrons with a U may settle in several states, and this is the lowest that a search found in this cell."]}, "run_times": {"this_property": ["Our DFT code, r²SCAN+U single point with density of states (9 atoms, 294 k-points, 12×12×12 k-mesh for the density of states, spin-polarised): 78 s on 16 vCPUs (Intel Xeon)."]}}